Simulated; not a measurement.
{"material": "amorphous SiO₂/largely crystalline HfO₂ with an oxide layer of 50% Ga and 50% V", "family": "dipole layers between amorphous silica and largely crystalline hafnia", "design": {"dopant": "V", "codopant": "Ga", "share": 50}, "added_cations_1e14_per_cm2": {"Ga": 3.63, "V": 3.63}, "method": "Learned potentials made this structure. NEP89 quenched the two films, and PET-MAD relaxed them, and then, with every mass set to 25 u, melted the middle of the stack at 5000 K, held it at 3200 K for 4.5 ps, cooled it to 1400 K in 9 ps and then to 100 K, and relaxed it. r²SCAN at 500 eV (PAW, Γ point, dipole correction) then relaxed it for up to 12 steps, towards 0.12 eV/Å. Atoms tagged 0 stayed where the potentials put them, and those tagged 2 moved as one body. The undoped stacks' and crystalline oxides' values were calculated beforehand in the DFT code, with the same PAW files. A threshold shift is the vacuum step of a blank, which is the same stack with a layer of HfO₂, less this stack's.", "check_against_measurements": "This method missed its check: for six elements, differences between mean shifts were 0.32 V off, where 0.25 was allowed and predicting no change gives 0.44. That supports a large change's direction, and not its size. The other quantities are unchecked. No measured shift was compared for Ga. No measured shift was compared for V.", "limits": "There is no silicon channel, gate metal or fixed charge, and the layer was put at the interface by hand. The potentials have no explicit long-range electrostatics. PET-MAD's energies favour large dipoles more than r²SCAN's do, so it probably exaggerates differences between layers. The slab's free faces can set its gap. The melt's height is fixed by an assumed volume for each oxide, which the added thickness mostly repeats.", "note": "This is one small glass. Its step scatters from glass to glass by 0.6 to 1.2 V, depending on the layer, so only the mean of many is a prediction. A state's shares are as the DFT code divides it among the atoms, and another division would give other shares.", "zero_of_the_shifts": "The blank only adds HfO₂ to HfO₂, which should shift nothing, yet its vacuum step lies 0.26 ± 0.05 V from that of the stack with no layer, for an unknown cause. So the zero of these shifts is unsure by about that much, and those from the blank were mostly more negative than the measured ones. This layer's mean shift is negative from the blank and positive from the stack with no layer, so the calculation doesn't show which way it moves a threshold.", "threshold_shift_of_all_cells_V": {"mean": -0.063, "standard_error": 0.073, "cells": 124, "mean_from_the_stack_with_no_layer": 0.216}, "r2SCAN": {"vacuum_step_hafnia_less_silica_eV": -1.763, "slab_gap_eV": 1.938, "highest_filled_state_shares": {"O": 0.94, "Si": 0.01, "Hf": 0.03, "V": 0.0, "Ga": 0.02}, "lowest_empty_state_shares": {"O": 0.22, "Si": 0.0, "Hf": 0.03, "V": 0.75, "Ga": 0.0}, "threshold_shift_V": 0.136, "largest_force_left_eV_per_angstrom": 0.083, "dopants": {"Ga": {"effective_coordination_number": 4.12, "oxygen_bond_angstrom": 1.853, "share_of_its_oxygens_on_Si": 0.25, "share_of_its_oxygens_on_Hf": 0.5}, "V": {"effective_coordination_number": 3.7, "oxygen_bond_angstrom": 1.707, "share_of_its_oxygens_on_Si": 0.2, "share_of_its_oxygens_on_Hf": 0.4}}, "Si_O_Si_bridges": 44, "oxygens_on_one_Si": 8, "O_O_bonds": 0}, "structure_from_the_learned_potentials": {"cell_angstrom": [10.5, 10.5, 29.0], "elements": "O O O Si O Si Si Si O O O O O O Si O Si Si O O O O O O Si O Si O O Si Si Si O Si O O O Si Si O O O O O O O O Si O O O Si O Si O O O O O O Si O Si O Si O Si O Si O Si O O O O O O O Hf O O O O O O Hf Hf Hf O Hf O Hf O O Hf O O O O O O O O O O Hf O O Hf O O O O Hf O Hf Hf O O O O Hf O Hf O O Hf O O O Hf Hf O O Hf Hf Hf Hf O Hf Hf O O Hf O O O O O O V O Ga Ga O O O V O V O O O O Ga O V Ga", "tags": "101000111111111001111000110001010101111100111011101011100000001001110000112112112122122211111222121211211222112211112222212112211111212222212221111111111111111111111111", "positions_angstrom": [[6.346, 7.732, 11.203], [4.009, 0.845, 5.62], [0.685, 8.953, 14.595], [4.506, 9.771, 5.735], [3.148, 3.468, 6.088], [2.521, 4.906, 6.684], [3.383, 5.156, 9.678], [8.394, 3.039, 8.876], [1.336, 4.528, 14.162], [9.864, 5.782, 10.998], [9.052, 1.038, 11.676], [9.851, 9.216, 12.416], [1.959, 5.542, 10.394], [6.298, 1.663, 15.531], [4.512, 2.334, 12.294], [4.399, 2.02, 7.981], [7.486, 9.611, 5.927], [5.111, 2.59, 9.37], [4.009, 1.039, 13.11], [5.072, 1.788, 10.816], [7.235, 9.931, 11.932], [7.993, 0.663, 5.786], [10.472, 0.589, 6.17], [8.596, 8.468, 5.513], [5.951, 9.29, 11.205], [7.229, 5.568, 10.395], [9.773, 7.464, 6.068], [3.448, 8.718, 5.024], [9.188, 4.302, 8.198], [3.56, 10.0, 13.04], [3.411, 1.947, 6.683], [8.394, 5.344, 11.569], [0.634, 7.739, 5.179], [0.664, 9.222, 16.203], [2.069, 1.305, 7.341], [2.019, 9.765, 12.533], [9.96, 6.03, 15.158], [8.789, 9.957, 11.466], [0.795, 6.568, 10.962], [6.729, 2.979, 9.056], [2.666, 6.396, 5.976], [0.243, 10.16, 8.566], [8.956, 9.19, 9.997], [4.053, 3.71, 9.879], [2.798, 6.483, 15.064], [9.349, 5.873, 5.996], [5.83, 9.828, 9.667], [0.797, 8.788, 12.992], [0.705, 7.817, 9.924], [8.902, 1.745, 8.064], [0.334, 2.726, 12.382], [9.834, 4.478, 6.709], [4.499, 6.074, 10.388], [9.399, 2.6, 11.659], [9.386, 2.966, 10.119], [1.863, 9.152, 6.864], [10.144, 7.732, 7.645], [6.03, 9.548, 5.154], [9.42, 3.087, 5.904], [0.948, 4.583, 6.858], [9.185, 1.55, 6.464], [3.348, 5.159, 8.042], [5.98, 6.635, 10.112], [7.209, 9.273, 7.49], [2.166, 7.961, 5.75], [8.42, 3.807, 12.166], [10.202, 8.698, 9.017], [8.14, 6.201, 12.928], [1.078, 0.036, 7.226], [4.611, 9.432, 7.333], [5.838, 8.989, 8.288], [5.655, 7.423, 8.676], [1.802, 2.001, 14.71], [8.752, 2.993, 19.026], [1.658, 4.255, 23.923], [9.913, 4.114, 16.896], [6.414, 4.26, 20.409], [4.097, 0.746, 23.973], [9.964, 0.811, 18.504], [0.681, 2.439, 18.206], [1.694, 2.508, 21.967], [3.08, 4.125, 19.705], [1.657, 0.755, 23.92], [6.91, 7.749, 23.924], [0.44, 1.005, 20.348], [5.535, 4.249, 22.45], [0.287, 4.252, 22.448], [8.203, 5.998, 23.548], [0.496, 4.251, 20.174], [7.006, 2.407, 19.861], [8.278, 0.523, 19.654], [1.87, 5.875, 19.736], [5.035, 4.139, 16.008], [4.1, 4.248, 23.974], [5.535, 0.747, 22.451], [9.348, 0.751, 23.976], [3.009, 7.557, 20.072], [1.696, 9.5, 21.966], [7.235, 9.594, 15.464], [9.351, 4.25, 23.973], [7.486, 8.061, 18.129], [0.553, 7.525, 20.292], [9.666, 2.503, 22.158], [5.57, 5.767, 18.478], [0.54, 6.036, 18.128], [8.201, 9.498, 23.549], [9.671, 9.503, 22.16], [4.418, 2.498, 22.16], [7.137, 9.392, 19.795], [6.187, 10.387, 17.877], [6.945, 6.0, 21.965], [9.669, 6.0, 22.154], [1.963, 8.401, 16.759], [4.152, 4.146, 17.689], [5.708, 7.808, 20.218], [9.702, 7.626, 18.655], [8.2, 2.5, 23.551], [4.42, 9.497, 22.158], [6.946, 9.494, 21.967], [6.91, 4.252, 23.921], [1.659, 7.749, 23.917], [4.477, 0.787, 18.689], [1.696, 5.997, 21.961], [1.371, 5.657, 16.019], [8.562, 1.022, 16.979], [4.42, 5.998, 22.158], [0.284, 0.753, 22.45], [5.78, 0.68, 20.334], [2.997, 0.787, 20.123], [3.211, 2.015, 17.743], [2.01, 9.36, 19.905], [1.902, 2.487, 19.872], [9.351, 7.748, 23.97], [8.698, 5.637, 18.847], [0.287, 7.749, 22.445], [5.538, 7.747, 22.451], [2.951, 5.997, 23.546], [2.95, 2.499, 23.549], [4.1, 7.747, 23.974], [7.004, 6.132, 19.835], [2.951, 9.496, 23.548], [6.943, 2.498, 21.968], [6.907, 0.748, 23.921], [4.387, 7.448, 18.541], [5.559, 2.622, 18.512], [4.943, 7.955, 16.653], [1.091, 7.268, 12.416], [2.239, 3.99, 16.669], [8.396, 7.894, 20.286], [9.842, 8.48, 16.81], [1.691, 3.114, 13.423], [7.28, 6.66, 15.482], [6.119, 3.391, 14.789], [1.721, 2.122, 16.563], [3.667, 9.442, 18.599], [0.74, 0.327, 16.691], [3.087, 6.028, 17.956], [7.07, 0.484, 16.416], [3.116, 3.249, 12.388], [8.379, 5.728, 14.626], [3.807, 9.409, 14.495], [5.658, 3.137, 13.067], [4.531, 9.365, 11.918], [7.833, 4.143, 14.865], [6.777, 8.095, 16.424], [0.258, 9.482, 18.902], [9.832, 4.265, 18.486], [3.407, 8.077, 15.585]]}, "structure_after_r2SCAN": {"cell_angstrom": [10.5, 10.5, 29.0], "elements": "O O O Si O Si Si Si O O O O O O Si O Si Si O O O O O O Si O Si O O Si Si Si O Si O O O Si Si O O O O O O O O Si O O O Si O Si O O O O O O Si O Si O Si O Si O Si O Si O O O O O O O Hf O O O O O O Hf Hf Hf O Hf O Hf O O Hf O O O O O O O O O O Hf O O Hf O O O O Hf O Hf Hf O O O O Hf O Hf O O Hf O O O Hf Hf O O Hf Hf Hf Hf O Hf Hf O O Hf O O O O O O V O Ga Ga O O O V O V O O O O Ga O V Ga", "tags": "101000111111111001111000110001010101111100111011101011100000001001110000112112112122122211111222121211211222112211112222212112211111212222212221111111111111111111111111", "positions_angstrom": [[6.399, 7.665, 11.186], [4.009, 0.845, 5.62], [0.635, 8.798, 14.512], [4.506, 9.771, 5.735], [3.148, 3.468, 6.088], [2.521, 4.906, 6.684], [3.405, 5.136, 9.67], [8.412, 3.035, 8.879], [1.347, 4.28, 14.14], [9.883, 5.756, 10.954], [8.938, 1.013, 11.56], [9.888, 9.24, 12.337], [1.977, 5.515, 10.371], [6.361, 1.398, 15.391], [4.539, 2.202, 12.264], [4.399, 2.02, 7.981], [7.486, 9.611, 5.927], [5.126, 2.567, 9.36], [4.114, 0.898, 13.116], [5.048, 1.707, 10.767], [7.236, 9.846, 11.957], [7.993, 0.663, 5.786], [10.472, 0.589, 6.17], [8.596, 8.468, 5.513], [5.961, 9.209, 11.216], [7.258, 5.526, 10.36], [9.773, 7.464, 6.068], [3.448, 8.718, 5.024], [9.188, 4.302, 8.198], [3.581, 9.884, 13.046], [3.411, 1.947, 6.683], [8.424, 5.304, 11.53], [0.634, 7.739, 5.179], [0.63, 8.904, 16.121], [2.069, 1.305, 7.341], [2.041, 9.72, 12.515], [10.036, 5.802, 15.15], [8.764, 9.919, 11.416], [0.81, 6.54, 10.909], [6.749, 2.957, 9.073], [2.666, 6.396, 5.976], [0.243, 10.16, 8.566], [8.928, 9.141, 9.958], [4.089, 3.699, 9.882], [2.925, 6.174, 14.915], [9.349, 5.873, 5.996], [5.835, 9.788, 9.692], [0.802, 8.74, 12.916], [0.722, 7.811, 9.901], [8.902, 1.745, 8.064], [0.32, 2.539, 12.351], [9.834, 4.478, 6.709], [4.522, 6.055, 10.377], [9.396, 2.537, 11.598], [9.472, 2.957, 10.076], [1.863, 9.152, 6.864], [10.144, 7.732, 7.645], [6.03, 9.548, 5.154], [9.42, 3.087, 5.904], [0.948, 4.583, 6.858], [9.185, 1.55, 6.464], [3.348, 5.159, 8.042], [6.005, 6.596, 10.082], [7.209, 9.273, 7.49], [2.166, 7.961, 5.75], [8.444, 3.759, 12.101], [10.205, 8.69, 9.004], [8.197, 6.105, 12.934], [1.078, 0.036, 7.226], [4.611, 9.432, 7.333], [5.838, 8.989, 8.288], [5.655, 7.423, 8.676], [1.799, 1.728, 14.637], [8.729, 2.652, 18.905], [1.664, 3.886, 23.798], [9.846, 3.759, 16.756], [6.409, 3.896, 20.282], [4.103, 0.377, 23.848], [9.968, 0.453, 18.378], [0.641, 2.141, 18.093], [1.699, 2.139, 21.841], [3.078, 3.8, 19.609], [1.663, 0.386, 23.794], [6.916, 7.38, 23.799], [0.473, 0.639, 20.208], [5.541, 3.88, 22.325], [0.292, 3.882, 22.323], [8.209, 5.629, 23.423], [0.498, 3.887, 20.068], [6.998, 2.049, 19.734], [8.282, 0.163, 19.519], [1.852, 5.534, 19.632], [5.096, 3.821, 15.96], [4.106, 3.879, 23.849], [5.54, 0.378, 22.326], [9.353, 0.382, 23.85], [2.997, 7.231, 19.956], [1.701, 9.13, 21.84], [7.192, 9.276, 15.302], [9.356, 3.881, 23.848], [7.453, 7.739, 18.026], [0.531, 7.151, 20.177], [9.672, 2.133, 22.033], [5.527, 5.425, 18.384], [0.517, 5.66, 18.022], [8.207, 9.128, 23.424], [9.677, 9.134, 22.035], [4.424, 2.128, 22.035], [7.139, 9.04, 19.682], [6.182, 10.096, 17.711], [6.951, 5.631, 21.839], [9.675, 5.631, 22.029], [1.867, 7.919, 16.58], [4.166, 3.822, 17.61], [5.696, 7.463, 20.095], [9.684, 7.265, 18.538], [8.206, 2.13, 23.425], [4.425, 9.128, 22.032], [6.952, 9.125, 21.842], [6.915, 3.883, 23.795], [1.665, 7.379, 23.792], [4.462, 0.433, 18.57], [1.702, 5.627, 21.836], [1.489, 5.441, 15.954], [8.594, 0.649, 16.83], [4.426, 5.628, 22.032], [0.29, 0.384, 22.325], [5.782, 0.302, 20.2], [3.027, 0.437, 20.038], [3.16, 1.698, 17.709], [2.007, 9.038, 19.789], [1.914, 2.146, 19.746], [9.357, 7.379, 23.845], [8.676, 5.284, 18.728], [0.292, 7.38, 22.32], [5.544, 7.378, 22.325], [2.956, 5.628, 23.421], [2.955, 2.13, 23.424], [4.105, 7.378, 23.849], [6.993, 5.767, 19.709], [2.957, 9.127, 23.423], [6.949, 2.129, 21.842], [6.912, 0.379, 23.795], [4.37, 7.123, 18.424], [5.529, 2.269, 18.417], [4.937, 7.65, 16.541], [1.106, 7.224, 12.365], [2.262, 3.696, 16.583], [8.39, 7.53, 20.169], [9.78, 8.227, 16.735], [1.687, 2.878, 13.38], [7.335, 6.323, 15.5], [6.205, 3.161, 14.717], [1.71, 1.846, 16.481], [3.6, 9.11, 18.413], [0.808, -0.018, 16.66], [3.058, 5.721, 17.83], [7.083, 0.176, 16.258], [3.108, 3.055, 12.36], [8.462, 5.493, 14.587], [3.741, 9.273, 14.513], [5.685, 3.033, 13.0], [4.541, 9.208, 11.938], [7.926, 3.891, 14.749], [6.77, 7.808, 16.315], [0.257, 9.111, 18.814], [9.828, 3.904, 18.339], [3.42, 7.802, 15.446]]}, "run_times": ["melt and quench of 2 cells with the learned potential PET-MAD, 64 runs (168 atoms): 2,579 to 6,578 s each on 4 vCPUs (AMD EPYC, Intel Xeon).", "r²SCAN relaxation, 128 runs (168 atoms): 126 to 1,663 s each on 16 vCPUs (AMD EPYC, Intel Xeon).", "HSE06 single point, 4 runs (168 atoms): 616 to 1,709 s each on 16 vCPUs (AMD EPYC, Intel Xeon)."]}